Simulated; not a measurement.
{"film": "amorphous In–Zn oxide (In:Zn = 5:1)", "defect": "an oxygen vacancy", "method": "Plane-wave PAW DFT in VASP 6.6.1, with the potentials In_d, Ga_d_GW, Zn, O and H, at 450 eV, in a periodic amorphous cell of about 72 metal atoms, made self-consistent at the one k-point (¼, ¼, ¼). Each run begins with a rough one in PBEsol, which in a charged cell gives a BRMIX warning, as it starts from neutral atoms. Every run is a single point at a structure that r²SCAN relaxed in our DFT code, in a cell that a learned potential had quenched. A defect's structure is a minimum from a search about one site. It needn't be the lowest there, nor its charge the stable one. The cell has one defect for about 100 O, and a uniform background cancels any charge. Its O are matched to the perfect film's by the least movement, which also names any vacant site, and a distance from the defect is from the nearest of that site and its H. The O K edge is the absorption of X-rays by one O's 1s electron, in the dipole approximation, as the mean of three polarisations. The cell is made self-consistent, without spin, with a whole 1s electron or half of one taken from that O and from the cell, in the meta-GGA r²SCAN or LAK. With that density held, the empty levels are found at four special k-points. A line's energy is its level, plus the cost in total energy of the whole hole in the same functional, plus one constant for each method, which puts crystalline ZnO's highest peak at 537.6 eV, the median of seven published spectra, which span 1.1 eV. Lines are Gaussians, 1 eV wide at half height, and there are no vibrations or excitations of a second electron. Everything is for 528 to 548 eV. The edge is where the cross-section first reaches 0.25 Mb, the mean energy is weighted by it, and a peak is a maximum that stands out by 3% of the highest. An initial-state shift is the depth of r²SCAN's 1s level with no hole, less the mean in the perfect cell. For that, the levels of the half of the atoms that lie furthest from the defect are aligned with the perfect cell's. The O is the hydroxyl's, or at a vacancy the one within 4 Å whose level the vacancy changes most, up or down. It's compared with the O at the same site of the perfect film. A film's spectrum would be the mean over all its O. In, Ga and Zn count as bonded to O within 2.65, 2.35 and 2.5 Å, and to H within 2.45, 2.2 and 2.25, and H to O within 1.3.", "film's_making": "The film is modelled by 7 cubic, periodic and stoichiometric cells of 174 atoms, with no surface and no hydrogen of their own. A learned potential cooled each from a melt, at 30 K/ps from 1,900 to 700 K, at no pressure. Most compositions were cooled more slowly, but those like this one then tend to crystallise. 1 more of this film's cells was dropped for beginning to crystallise. r²SCAN relaxed the cells to zero pressure, though a cube keeps a shear stress of about 1 GPa, and aged them: it put a vacancy (neutral, and +2) or a proton at each O, or a hydride beside each metal atom, relaxed, undid that and relaxed again, and kept any form that was over 0.04 eV lower with no O–O or metal–metal bond. A wider search can still find lower ones. A sputtered or ALD film isn't made so, and its structure may differ.", "known_errors": "At three sites in r²SCAN with a whole hole, a 3×3×3 mesh in place of the four k-points changed the cross-section by 1% on average, and moved the edge and peaks by at most 0.1 eV, though a faint peak can come or go. No larger cell was tried, and no second code has repeated a spectrum.", "lab_check": "Six measured peaks of crystalline β-Ga₂O₃, In₂O₃ and Mg(OH)₂ were compared with our nearest ones. On the scale that we had fixed beforehand, from the highest peaks of ZnO and MgO, r²SCAN's with a whole hole were 1.0 eV off on average, or 30% of the peaks' spacing, which misses our bar of 15%. That matched different peaks of MgO, so after seeing the spectra we set the scale here on ZnO alone. On it the miss is 0.5 eV (15%) with a whole hole in either functional, which is no fresh test. Half a hole does as well on the oxides, but gives no separate first peak in the hydroxide. The heights weren't checked, and we found no measured spectrum of a film like these or of a defect.", "series": "O K edges: oxygen vacancies in amorphous In–Zn oxide (In:Zn = 5:1)", "cell": {"name": "cell 2, site 136", "atoms_with_no_defect": "In60 Zn12 O102", "side_Å": 13.31, "film's_density_g/cm³": 6.63}, "charge": "0", "metals_about_the_vacant_site_in_the_perfect_film": "In4", "atoms_within_4_Å_of_the_defect_or_described_below,_by_their_numbers_in_this_cell,_xyz_in_Å": "the vacant site: 0.00 0.00 0.00; In 49: -1.18 0.38 1.24; In 6: -1.04 -0.06 -1.72; O 163: 0.50 1.71 1.69; O 107: 2.68 -0.52 -0.10; In 59: 2.35 1.21 0.92; In 50: 1.71 -1.74 -1.42; O 116: 1.04 -0.17 -2.68; O 138: -1.53 -1.65 2.03; O 79: 1.21 -2.91 0.43; O 172: -1.66 2.76 0.39; O 110: 1.86 2.59 -0.79; O 103: -0.63 2.21 -2.40; O 101: -1.59 -2.22 -2.12; O 128: -3.00 1.00 -1.47; O 167: 2.31 -0.34 2.61; O 72: -3.44 0.15 1.10; In 18: -0.07 3.58 -0.74; Zn 68: 1.25 1.99 -2.83; O 165: -1.11 0.55 3.63; In 35: 2.59 -2.25 1.83", "about_this_form": ["This form is a minimum in r²SCAN, but not in HSE06. Relaxing it in HSE06 in our DFT code led to another structure, with a move of 0.5 Å and a formation energy about 0.1 eV lower. All values here, HSE06's included, are at r²SCAN's structure.", "In r²SCAN this form's highest filled level lies over the conduction edge or within 0.3 eV of it, so in a larger cell the band may take its electrons.", "The film doesn't go back once this defect is undone, so its changes include a lasting rearrangement."], "O": "atom 165", "is": "the most changed O within 4 Å", "neighbours_(and_how_many_O_each_metal_has)": "Zn at 2.06 Å (5 O), In at 2.15 Å (5 O), In at 2.24 Å (6 O), In at 2.40 Å (5 O)", "from_the_defect_Å": 3.84, "in_the_perfect_film": "In at 2.10 Å (5 O), In at 2.12 Å (5 O), In at 2.33 Å (6 O), Zn at 2.46 Å (5 O)", "moved_from_there_Å": 0.38, "initial-state_shift_in_r²SCAN_eV": 0.04, "of_which_the_change_from_the_perfect_film_eV": -0.51, "absorption_in_the_perfect_film": {"cross-section_in_Mb_at_every_0.5_eV_from_528_eV": {"r²SCAN, whole hole": "0.00 0.00 0.00 0.00 0.02 0.07 0.16 0.30 0.55 0.91 1.19 1.27 1.14 0.89 0.69 0.56 0.56 0.62 0.60 0.51 0.49 0.48 0.42 0.37 0.35 0.33 0.31 0.31 0.31 0.33 0.36 0.38 0.39 0.40 0.38 0.37 0.36 0.35 0.38 0.43 0.47", "r²SCAN, half a hole": "0.00 0.00 0.00 0.01 0.04 0.11 0.21 0.36 0.57 0.85 1.15 1.35 1.37 1.22 0.91 0.76 0.79 0.80 0.70 0.67 0.69 0.61 0.52 0.48 0.44 0.41 0.39 0.37 0.36 0.39 0.41 0.43 0.45 0.44 0.43 0.39 0.36 0.38 0.42 0.47 0.53", "LAK, whole hole": "0.00 0.00 0.00 0.00 0.02 0.07 0.16 0.30 0.57 0.94 1.23 1.29 1.12 0.85 0.66 0.53 0.52 0.57 0.56 0.49 0.46 0.45 0.40 0.36 0.34 0.32 0.30 0.30 0.30 0.32 0.36 0.38 0.40 0.40 0.38 0.36 0.35 0.35 0.38 0.43 0.47"}, "peaks_in_eV_(and_Mb)": {"r²SCAN, whole hole": "533.4 (1.27), 536.7 (0.63), 544.3 (0.40)", "r²SCAN, half a hole": "533.8 (1.38), 536.3 (0.81), 544.0 (0.45)", "LAK, whole hole": "533.4 (1.30), 536.7 (0.58), 544.3 (0.40)"}, "edge_eV": {"r²SCAN, whole hole": 531.36, "r²SCAN, half a hole": 531.14, "LAK, whole hole": 531.35}, "mean_energy_eV": {"r²SCAN, whole hole": 537.99, "r²SCAN, half a hole": 537.95, "LAK, whole hole": 537.96}}, "absorption_with_the_defect": {"cross-section_in_Mb_at_every_0.5_eV_from_528_eV": {"r²SCAN, whole hole": "0.00 0.00 0.00 0.00 0.02 0.06 0.14 0.33 0.66 0.91 0.92 0.84 0.85 0.86 0.75 0.74 0.78 0.70 0.59 0.55 0.52 0.51 0.50 0.49 0.47 0.42 0.39 0.39 0.40 0.41 0.40 0.40 0.41 0.40 0.38 0.38 0.40 0.39 0.39 0.38 0.37", "r²SCAN, half a hole": "0.00 0.00 0.00 0.02 0.05 0.12 0.24 0.46 0.69 0.87 0.88 0.86 0.99 1.01 0.92 0.94 0.93 0.83 0.76 0.73 0.68 0.64 0.64 0.62 0.57 0.52 0.48 0.47 0.47 0.47 0.46 0.47 0.47 0.46 0.45 0.46 0.45 0.45 0.44 0.42 0.40", "LAK, whole hole": "0.00 0.00 0.00 0.00 0.02 0.06 0.15 0.36 0.70 0.93 0.91 0.83 0.85 0.83 0.71 0.71 0.75 0.67 0.57 0.51 0.48 0.47 0.47 0.47 0.45 0.41 0.39 0.39 0.40 0.40 0.39 0.40 0.40 0.39 0.38 0.38 0.40 0.39 0.38 0.38 0.36"}, "peaks_in_eV_(and_Mb)": {"r²SCAN, whole hole": "532.7 (0.94), 534.3 (0.87), 535.9 (0.78)", "r²SCAN, half a hole": "532.7 (0.90), 534.3 (1.03), 535.7 (0.95)", "LAK, whole hole": "532.7 (0.94), 534.2 (0.86), 535.9 (0.75)"}, "edge_eV": {"r²SCAN, whole hole": 531.33, "r²SCAN, half a hole": 531.02, "LAK, whole hole": 531.29}, "mean_energy_eV": {"r²SCAN, whole hole": 538.26, "r²SCAN, half a hole": 538.28, "LAK, whole hole": 538.24}}, "change_from_the_perfect_film_eV": {"edge": {"r²SCAN, whole hole": -0.03, "r²SCAN, half a hole": -0.12, "LAK, whole hole": -0.07}, "mean energy": {"r²SCAN, whole hole": 0.27, "r²SCAN, half a hole": 0.32, "LAK, whole hole": 0.27}}, "run_times": ["r²SCAN ground state, with core levels and field gradients, in VASP, 2 runs (173 to 174 atoms): 349 to 627 s each on 16 vCPUs (AMD EPYC).", "r²SCAN single point with a core hole, and its absorption at that density, in VASP, 2 runs (173 to 174 atoms): 2,053 to 2,668 s each on 16 vCPUs (AMD EPYC).", "r²SCAN single point with half a core hole, and its absorption at that density, in VASP, 2 runs (173 to 174 atoms): 1,413 to 1,732 s each on 16 vCPUs (AMD EPYC).", "LAK single point with a core hole, and its absorption at that density, in VASP, 2 runs (173 to 174 atoms): 1,940 to 1,978 s each on 16 vCPUs (AMD EPYC, Intel Xeon).", "LAK ground state, with core levels and field gradients, in VASP, 2 runs (173 to 174 atoms): 980 to 1,043 s each on 16 vCPUs (AMD EPYC)."]}